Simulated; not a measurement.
{"formula": "Pt6Zn5Al", "space_group": "Immm", "property": "relaxed structure and formation energy", "method": {"name": "r²SCAN", "program": "our DFT code", "known_error": "On alloys and other crystals with few anions or none in our tests, it missed measured formation enthalpies by 0.05 eV per atom and volumes by 1.5% on average. Its competing phases and elements may have used any of our builds. Put on one zero, their energies agreed within 0.13 meV per atom in nine of ten, but about one magnetic run in fifty ended in another state."}, "notes": ["A learned potential took the relaxation's first steps, and DFT finished it. No distortion of lower symmetry was looked for, except any that an order of spins or orbitals brings, so the crystal may be unstable against one.", "The values with spin–orbit coupling rest on a further run, with no atom moved. All the others leave it out. In our tests on six compounds, our DFT code and VASP differed by 0.01 eV per atom on average in the coupling's effect on the formation energy.", "The hull is built from a list of measured and predicted phases of these elements, in the same method. Most of those were relaxed by a learned potential and then loosely by DFT, which in a few left the potential's cell as it was.", "In our tests the cohesive energies of 22 transition metals missed by 0.4 eV per atom on average, and a compound carries its elements' errors in proportion.", "The states at the Fermi level are averaged over about 0.1 eV.", "A label such as Pt1 counts that element's sites, in the structure's order.", "The formation energy is relative to fcc Pt, hcp Zn and fcc Al.", "Our list of phases has no other structure of this formula, so none was compared."], "values": {"formation_energy_eV_per_atom": -0.721, "energy_above_hull_meV_per_atom": 0, "cohesive_energy_eV_per_atom": 4.47, "band_gap_eV": 0.0, "states_at_fermi_level_per_eV_per_atom": 0.18, "unenhanced_sommerfeld_coefficient_mJ_per_K2_per_mol_of_atoms": 0.42, "density_g_per_cm3": 14.89, "volume_Å3_per_atom": 14.16, "magnetic_order": "none", "formation_energy_with_spin_orbit_eV_per_atom": -0.688, "band_gap_with_spin_orbit_eV": 0.0, "states_at_fermi_level_with_spin_orbit_per_eV_per_atom": 0.18, "dimensions_of_bonding": 3, "is_polar": false, "nearest_neighbours_Å": {"Pt–Al": 2.61, "Pt–Zn": 2.64}, "neighbours": {"Pt1": "2 Al at 2.61 Å, 6 Zn (2 at 2.66, 2 at 2.68 and 2 at 2.72 Å) and 4 Pt at 2.84 Å [cuboctahedron]", "Pt2": "1 Al at 2.63 Å, 7 Zn at 2.64 to 2.69 Å and 4 Pt (2 at 2.84 and 2 at 2.87 Å) [cuboctahedron]", "Zn1": "8 Pt (4 at 2.68 and 4 at 2.72 Å) and 4 Zn at 2.82 Å [cuboctahedron]", "Zn2": "8 Pt (4 at 2.68 and 4 at 2.69 Å) and 4 Zn (2 at 2.82 and 2 at 2.83 Å) [cuboctahedron]", "Zn3": "8 Pt (4 at 2.64, 2 at 2.65 and 2 at 2.66 Å), 2 Zn at 2.83 Å and 2 Al at 2.90 Å [cuboctahedron]", "Al": "8 Pt (4 at 2.61 and 4 at 2.63 Å) and 4 Zn at 2.90 Å [cuboctahedron]"}, "lowest_mixture_of_other_formulas": [{"formula": "Pt4Zn3Al", "space_group": "I4/mmm", "share_of_atoms": 0.667, "formation_energy_eV_per_atom": -0.758, "structure_is_from": "Alexandria"}, {"formula": "PtZn", "space_group": "P4/mmm", "share_of_atoms": 0.333, "formation_energy_eV_per_atom": -0.632, "structure_is_from": "the Materials Project"}], "energy_above_that_mixture_meV_per_atom": -5}, "structure": {"cell": {"a": 4.034, "b": 6.974, "c": 12.083}, "sites": [["Pt", "4g", 0, 0.2616, 0], ["Pt", "8l", 0, 0.2445, 0.3346], ["Zn", "2b", 0, 0.5, 0.5], ["Zn", "4i", 0, 0, 0.163], ["Zn", "4j", 0.5, 0, 0.3276], ["Al", "2c", 0.5, 0.5, 0]], "relaxed_in": "r²SCAN", "before_relaxation": {"source": "a calculated one from the Alexandria database", "space_group": "Immm", "cell": {"a": 4.062, "b": 7.086, "c": 12.178}, "sites": [["Pt", "4g", 0, 0.2635, 0], ["Pt", "8l", 0, 0.2436, 0.3349], ["Zn", "2b", 0, 0.5, 0.5], ["Zn", "4i", 0, 0, 0.1624], ["Zn", "4j", 0.5, 0, 0.3268], ["Al", "2c", 0.5, 0.5, 0]]}}, "notes_on_the_results": {"notes": ["The relaxed crystal is itself among the listed phases, one from Alexandria.", "No lower state came from starting with parallel spins."]}, "run_times": {"relaxation_and_ground_state": ["The learned potential PET-MAD, first guess at the structure, which DFT may not use (12 atoms): 13 s on 4 vCPUs (AMD EPYC).", "Our DFT code, r²SCAN single point, 5 runs (12 atoms): from 12 s (192 k-points, light settings) to 27 s (480 k-points) on 4 vCPUs (AMD EPYC), summing to 93 s.", "Our DFT code, r²SCAN relaxation (12 atoms, 243 k-points, 5 steps): 10 s on 16 vCPUs (AMD EPYC).", "Our DFT code, r²SCAN single point with band energies (12 atoms, 300 k-points, bands at 233 k-points): 18 s on 16 vCPUs (AMD EPYC).", "Our DFT code, r²SCAN single point with density of states (12 atoms, 135 k-points, 1,080-point k-mesh for the density of states): 20 s on 16 vCPUs (Intel Xeon).", "Our DFT code, r²SCAN+SOC single point with density of states (12 atoms, 135 k-points, 1,080-point k-mesh for the density of states): 46 s on 16 vCPUs (AMD EPYC).", "Together these used 32 vCPU-minutes."]}}